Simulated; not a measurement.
{"series": "Permittivity and gap: perovskite AZrO₃ with 2 Ca for A in 8 formula units, with its cations in a quasi-random order, stress-free", "what_changes": "A", "about": "These values are gathered from the members' own records, and the series may have further members that aren't given here. A pair of members is compared in the methods that have both. The methods disagree on it if two put it in opposite orders, each by more than any stated margin, and it's otherwise too close to tell if one is within that margin. Signs are counted likewise. A percentage is null where the mean size is within the margin. Agreement between methods doesn't show that they're right.", "quantities": [{"quantity": "1000 over the mean static permittivity", "methods_and_checks": ["DFT in VASP at 0 K, in small ordered cells, from structures that the learned potential PET-MAD proposed. Each functional has its own relaxations. A ferroelectric cell's permittivity is that of one frozen domain. So a dopant or strain that makes it more polar can lower it here, and yet raise it at room temperature, by bringing the Curie point nearer. No such permittivity has a check against measurements. Of the checks against measurements that bear on such cells, r²SCAN+rVV10 passed 2 and missed 1, as the members' records say. It missed the check of changes with doping and alloying. A doped cell is one arrangement in one shape of cell, either of which can decide the sign of a change."], "members": [{"member": "Ba", "note": "As the cell repeats, its added Ca atoms form endless rows of sites under 4 Å apart. By formal charges, its ions' shifts give a polarisation in µC/cm² of 6.8 in r²SCAN+rVV10, 7.4 in PBEsol and 7.7 in the LDA. Its own record lists a doubt."}, {"member": "Sr", "note": "As the cell repeats, its added Ca atoms form endless rows of sites under 4 Å apart.", "r²SCAN+rVV10": 28.7, "PBEsol": 26.2, "LDA": 29.8}]}, {"quantity": "the permittivity between fields of ±1 MV/cm along the most polarisable axis", "methods_and_checks": ["DFT in VASP at 0 K, in small ordered cells, from structures that the learned potential PET-MAD proposed. Each functional has its own relaxations. For such cells it has no check against measurements. A doped cell is one arrangement in one shape of cell, either of which can decide the sign of a change."], "members": [{"member": "Ba", "note": "As the cell repeats, its added Ca atoms form endless rows of sites under 4 Å apart. Its own record lists a doubt."}, {"member": "Sr", "note": "As the cell repeats, its added Ca atoms form endless rows of sites under 4 Å apart.", "r²SCAN+rVV10": 38.6, "PBEsol": 42.7, "LDA": 38.9}]}, {"quantity": "the gap, in eV", "methods_and_checks": ["DFT in VASP at 0 K, in small ordered cells, from structures that the learned potential PET-MAD proposed. Each functional has its own relaxations, but for the hybrids and any G₀W₀, which are on the r²SCAN+rVV10 structures. Of the checks against measurements that bear on such cells, HSE06 passed 1 and missed none, as the members' records say. A doped cell is one arrangement in one shape of cell, either of which can decide the sign of a change."], "members": [{"member": "Ba", "note": "As the cell repeats, its added Ca atoms form endless rows of sites under 4 Å apart. Its own record lists a doubt.", "r²SCAN+rVV10": 3.92, "PBEsol": 3.39, "LDA": 3.41, "HSE06": 4.95, "dielectric-dependent hybrid": 5.29}, {"member": "Sr", "note": "As the cell repeats, its added Ca atoms form endless rows of sites under 4 Å apart.", "r²SCAN+rVV10": 4.36, "PBEsol": 3.82, "LDA": 3.85, "HSE06": 5.43, "dielectric-dependent hybrid": 5.85}], "agreement": {"margin": 0.02, "all methods": {"on_each_member's_sign": {"agree": 2, "disagree": 0}, "on_each_pair's_order": {"agree": 1, "disagree": 0}}, "PBEsol against r²SCAN+rVV10": {"on_each_member's_sign": {"agree": 2, "disagree": 0}, "on_each_pair's_order": {"agree": 1, "disagree": 0}, "mean_difference": -0.535, "mean_absolute_difference_as_percent_of_the_mean_size": 12.9, "mean_absolute_difference_in_changes_between_members_as_percent_of_their_mean_size": 2.3}, "LDA against r²SCAN+rVV10": {"on_each_member's_sign": {"agree": 2, "disagree": 0}, "on_each_pair's_order": {"agree": 1, "disagree": 0}, "mean_difference": -0.51, "mean_absolute_difference_as_percent_of_the_mean_size": 12.3, "mean_absolute_difference_in_changes_between_members_as_percent_of_their_mean_size": 0.0}, "HSE06 against r²SCAN+rVV10": {"on_each_member's_sign": {"agree": 2, "disagree": 0}, "on_each_pair's_order": {"agree": 1, "disagree": 0}, "mean_difference": 1.05, "mean_absolute_difference_as_percent_of_the_mean_size": 25.4, "mean_absolute_difference_in_changes_between_members_as_percent_of_their_mean_size": 9.1}, "dielectric-dependent hybrid against r²SCAN+rVV10": {"on_each_member's_sign": {"agree": 2, "disagree": 0}, "on_each_pair's_order": {"agree": 1, "disagree": 0}, "mean_difference": 1.43, "mean_absolute_difference_as_percent_of_the_mean_size": 34.5, "mean_absolute_difference_in_changes_between_members_as_percent_of_their_mean_size": 27.3}}}]}